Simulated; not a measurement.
{"formula": "Ca2ZnSnF8", "space_group": "P2/m", "property": "dielectric response", "method": {"name": "r²SCAN perturbation theory, at 0 K", "program": "dft", "known_error": "In our tests against measurements, in r²SCAN, electronic permittivities of main-group and closed-shell compounds were typically 4% too high (65 crystals)."}, "notes": ["The indices and the reflectance, at normal incidence, hold well below the gap and above the vibrations, and the polarisability is by Clausius and Mossotti's relation. A single permittivity is a mean over directions, and the single index and the reflectance follow from the mean electronic permittivity. The principal indices are listed lowest first, and the birefringence is their spread.", "Tensors have x along a and y in the plane of a and b, and a Born tensor is that of the atom at its site's listed position, with a row for each direction of the field. An element's sites are numbered in the structure's order.", "The listed frequencies are harmonic, at Γ and transverse, with each degenerate set given once, and a negative one is imaginary. Stability away from Γ wasn't calculated.", "The values leave out spin–orbit coupling.", "The remaining notes are on the crystal's structure and ground state.", "The gap of a halide in r²SCAN is typically 25 to 35% too narrow, by our tests."], "caution": "Some of these results are doubtful; see the notes after them.", "values": {"static_permittivity": null, "electronic_permittivity": 2.69, "ionic_permittivity": null, "refractive_index": 1.64, "principal_refractive_indices": [1.621, 1.647, 1.656], "birefringence": 0.035, "reflectance_below_the_gap": 0.059, "electronic_polarisability_Å3_per_formula_unit": 13.9, "static_permittivity_tensor": null, "electronic_permittivity_tensor": [[2.7, 0, 0.02], [0, 2.74, 0], [0.02, 0, 2.64]], "born_charges_e": [{"site": "Ca", "mean": 2.47, "tensor": [[2.32, 0, 0.02], [0, 2.4, 0], [-0.03, 0, 2.68]]}, {"site": "Zn", "mean": 2.38, "tensor": [[2.21, 0, 0.15], [0, 2.8, 0], [0.21, 0, 2.13]]}, {"site": "Sn", "mean": 3.27, "tensor": [[3.74, 0, 0.08], [0, 3.28, 0], [0.09, 0, 2.78]]}, {"site": "F1", "mean": -1.21, "tensor": [[-1.14, 0, -0.2], [0, -1.3, 0], [-0.15, 0, -1.2]]}, {"site": "F2", "mean": -1.45, "tensor": [[-2.06, 0, -0.19], [0, -0.87, 0], [-0.15, 0, -1.42]]}, {"site": "F3", "mean": -1.31, "tensor": [[-1.05, -0.03, 0.13], [-0.06, -1.64, 0.2], [0.09, 0.27, -1.25]]}], "infrared_active_frequencies_cm-1": [-66, 36, 59, 87, 111, 140, 150, 172, 187, 188, 204, 245, 260, 274, 288, 345, 372, 376], "permittivity_that_each_adds": null, "other_optical_frequencies_cm-1": [77, 130, 147, 164, 198, 219, 237, 240, 271, 288, 332, 336, 337, 391, 417], "highest_polar_longitudinal_frequency_cm-1": 451}, "structure": {"cell": {"a": 3.99, "b": 7.558, "c": 5.386, "beta": 95.33}, "sites": [["Ca", "2i", 0, 0.2359, 0], ["Zn", "1g", 0.5, 0, 0.5], ["Sn", "1h", 0.5, 0.5, 0.5], ["F", "2m", 0.0674, 0, 0.2678], ["F", "2n", 0.0079, 0.5, 0.7663], ["F", "4o", 0.4597, 0.2233, 0.7468]], "relaxed_in": "r²SCAN", "starting_structure": "a calculated one from the Alexandria database"}, "ground_state": {"method": "r²SCAN", "program": "dft", "energy_above_hull_meV_per_atom": 101, "magnetic_order": "none"}, "notes_on_the_results": {"notes": ["The static permittivity is too unsure to count as a result. A vibration at Γ is imaginary, at 66i cm⁻¹, so in r²SCAN the crystal would distort, unless zero-point motion or heat holds it. The ions' response holds only at a minimum. Moving the atoms along the vibration at 66i cm⁻¹ would lower the space group to Pm. From the electrons and the real vibrations alone, the static permittivity would be 51.7 along b, and from 13.3 to 47.8 in the plane of a and c, with a mean of 37.6. That leaves out a polar vibration that came out imaginary or at zero, so a real crystal's value may be far higher for a field along that vibration's dipole.", "The lowest optical vibration's kinetic energy is 49% Sn and 46% F, and the highest one's 84% F and 16% Ca.", "By site, the lowest vibration's kinetic energy is 49% Sn and 42% F2.", "The structure's symmetry forbids piezoelectricity."]}, "run_times": {"this_property": ["r²SCAN DFPT Γ-point phonons, permittivity and Born charges with their ground state (12 atoms, 60 k-points, further k-points of its own for the field's response): 26 s on 16 vCPUs (Intel Xeon)."]}}